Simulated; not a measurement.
{"formula": "V2P4S13", "space_group": "P-1", "property": "Bader charges", "method": {"name": "r²SCAN+rVV10, with Bader's analysis of the density", "program": "our DFT code", "known_error": "In our tests on over 100 crystals, our DFT code's and VASP's mean charges of an element differed by 0.01 e in the median, and by about 0.3 e at most, in perchlorates, where our DFT code's match a calculation with all the electrons."}, "notes": ["Sites are numbered by element in the order of the structure's list, and are given only where an element's atoms differ by 0.05 e or more.", "A Bader charge is not an oxidation state: in a salt it's usually smaller, and in an alloy it also counts how the atoms share the space.", "Our own script averages the atoms' charges, and gives any maximum of the density on a bond between two like atoms of a non-metal or metalloid to those atoms.", "The remaining notes are on the crystal's structure and ground state.", "Without a U, the gap in r²SCAN+rVV10 of a compound with moments on an open d shell can be several times too narrow.", "r²SCAN+rVV10 can choose the wrong magnetic order, or give one to a crystal that really has none."], "values": {"mean_charges_e": {"V": 1.53, "P": 1.57, "S": -0.72}, "charges_of_unlike_sites_e": {"P1": 1.6, "P2": 1.56, "P3": 1.53, "P4": 1.58, "S1": -0.71, "S2": -0.79, "S3": -0.54, "S4": -0.8, "S5": -0.82, "S6": -0.69, "S7": -0.84, "S8": -0.54, "S9": -0.73, "S10": -0.82, "S11": -0.54, "S12": -0.73, "S13": -0.79}, "mean_basin_volumes_Å3": {"V": 10.0, "P": 10.1, "S": 28.8}}, "structure": {"cell": {"a": 9.112, "b": 9.717, "c": 11.637, "alpha": 72.34, "beta": 69.34, "gamma": 69.78}, "sites": [["V", "2i", 0.1021, 0.0034, 0.1122], ["V", "2i", 0.3953, 0.4976, 0.3889], ["P", "2i", 0.0027, 0.257, 0.8937], ["P", "2i", 0.2594, 0.4286, 0.2228], ["P", "2i", 0.2761, 0.0659, 0.2523], ["P", "2i", 0.3744, 0.7677, 0.4789], ["S", "2i", 0.0263, 0.1788, 0.7432], ["S", "2i", 0.0363, 0.1344, 0.2849], ["S", "2i", 0.0747, 0.5069, 0.1284], ["S", "2i", 0.1547, 0.8464, 0.9587], ["S", "2i", 0.1739, 0.3904, 0.408], ["S", "2i", 0.1962, 0.7069, 0.456], ["S", "2i", 0.2062, 0.2066, 0.9434], ["S", "2i", 0.3591, 0.999, 0.4155], ["S", "2i", 0.3679, 0.9133, 0.1431], ["S", "2i", 0.3809, 0.7335, 0.6552], ["S", "2i", 0.4006, 0.2339, 0.1472], ["S", "2i", 0.4164, 0.5551, 0.1672], ["S", "2i", 0.4126, 0.3674, 0.612]], "relaxed_in": "r²SCAN+rVV10", "starting_structure": "a measured one from the Crystallography Open Database"}, "ground_state": {"method": "r²SCAN+rVV10", "program": "our DFT code", "energy_above_hull_meV_per_atom": 0, "magnetic_order": "ferrimagnetic"}, "notes_on_the_results": {"notes": ["The remaining notes are on the crystal's structure and ground state.", "Its opposed V moments are equal, as in an antiferromagnet, and it counts as ferrimagnetic only because no symmetry relates their sites."]}, "run_times": {"this_property": ["Our DFT code, r²SCAN+rVV10 single point with Bader charges (38 atoms, 48 k-points, spin-polarised): 1.9 min on 16 vCPUs (AMD EPYC)."]}}